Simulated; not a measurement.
{"formula": "ZnO2", "space_group": "Pa-3", "property": "pair of antisites", "of": {"defect": "O and Zn on each other's sites", "charge": 0}, "method": {"name": "r²SCAN supercell, relaxed in a fixed cell", "program": "dft", "known_error": "It wasn't checked against measurement; in our tests larger cells changed it by up to 0.52 eV, and may change it by more where the two atoms aren't neighbours or leave their sites."}, "notes": ["DFT relaxed at least one pair, and any others may have been relaxed only by a learned potential (PET-OMat).", "Only the neutral defect was calculated, though in a crystal with a gap a charged one may cost less.", "The remaining notes are on the crystal's structure and ground state.", "The gap in r²SCAN is typically 20 to 30% too narrow, by our tests."], "caution": "Some of these results are doubtful; see the notes after them.", "values": {"energy_to_exchange_two_nearby_atoms_eV": null}, "structure": {"cell": {"a": 4.873}, "sites": [["Zn", "4a", 0, 0, 0], ["O", "8c", 0.4122, 0.4122, 0.4122]], "relaxed_in": "r²SCAN", "starting_structure": "a calculated one from the Materials Project"}, "ground_state": {"method": "r²SCAN", "program": "dft", "energy_above_hull_meV_per_atom": 213, "magnetic_order": "none"}, "notes_on_the_results": {"notes": ["Its energy isn't settled. No pair that was calculated stays exchanged: on relaxing, an atom goes back to its own site.", "The remaining notes are on the crystal's structure and ground state.", "Learned potentials relaxed some other structures of this formula and put them higher, and DFT didn't calculate them, so one may still be lower."]}, "run_times": {"this_property": ["The learned potential PET-OMat, relaxations of a supercell with an antisite pair, 2 runs (108 atoms, 1 defect position): 95 s to 2.4 min each on 16 vCPUs (AMD EPYC).", "r²SCAN relaxation in a fixed cell, 2 runs (108 atoms, 9 k-points): 2.4 min (15 steps) and 4.4 min (26 steps) on 16 vCPUs (AMD EPYC).", "r²SCAN single point, 4 runs (108 atoms, 9 k-points, spin-polarised): 59 to 65 s each on 16 vCPUs (AMD EPYC), summing to 4.1 min.", "r²SCAN single point, 2 runs (12 atoms): 4 s (81 k-points) and 18 s (243 k-points) on 4 vCPUs (AMD EPYC).", "Together these used 4.0 vCPU-hours.", "Its runs, timed or not, include those on the perfect crystal."]}}